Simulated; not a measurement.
{"formula": "LiV3Cl8", "space_group": "R-3m", "property": "plasma frequency and Fermi velocity", "method": {"name": "r²SCAN+U+rVV10 (U = 1 eV on V)", "program": "Our DFT code and BoltzTraP2 26.3.1", "known_error": "In our tests on 28 metals, its plasma frequencies missed the measured ones by 13% in the median and were mostly too high, most of all in the magnets Fe and FeSn, at 1.7 and 2.6 times the measured."}, "notes": ["BoltzTraP2 interpolated the bands from 231 irreducible k-points. The sums over the Fermi surface are at 300 K, without spin–orbit coupling. The plasma frequency is Drude's, unscreened. All electrons are taken to have one mean free path λ, which isn't calculated. Correlations that make electrons heavier are left out.", "These figures depend on the U, and this method can leave a real Mott insulator metallic.", "These are the figures of the magnetic order that is given, and can change much with that order.", "The remaining notes are on the crystal's structure and ground state.", "r²SCAN+U+rVV10 can choose the wrong magnetic order, or give one to a crystal that really has none."], "caution": "The crystal's structure or ground state is in some doubt; see the notes after the results.", "structure": {"cell": {"a": 7.179, "c": 17.241}, "sites": [["Li", "3a", 0, 0, 0], ["V", "9e", 0.5, 0, 0], ["Cl", "6c", 0, 0, 0.2529], ["Cl", "18h", 0.1613, 0.8387, 0.5894]], "relaxed_in": "r²SCAN+U+rVV10 (U = 1 eV on V)", "starting_structure": "a guess, made by putting other elements into another crystal's structure, and relaxing or resizing it with learned potentials"}, "values": {"plasma_frequency_eV": 0.38, "rms_fermi_velocity_1e5_m_per_s": 0.79, "resistivity_times_mean_free_path_1e-16_ohm_m2": 300, "lowest_plasma_frequency_eV": 0.27, "highest_plasma_frequency_eV": 0.42, "resistivity_times_mean_free_path_along_best_axis_1e-16_ohm_m2": 259, "resistivity_times_mean_free_path_along_worst_axis_1e-16_ohm_m2": 442, "spin_polarisation_of_current_percent": 100}, "ground_state": {"method": "r²SCAN+U+rVV10", "program": "our DFT code", "energy_above_hull_meV_per_atom": 0, "magnetic_order": "ferromagnetic", "kind_of_order_is_decided_in_this_method": false}, "repeats": [{"of": "a sum over the Fermi surface", "report": ["Fermi surface at 300 K, on the structure that our DFT code relaxed, by BoltzTraP2 on VASP's bands in r²SCAN+U+rVV10 without spin–orbit coupling.", "The plasma frequency is 0.43 eV in the ab plane and 0.27 along c, with a root mean square of 0.38. The root-mean-square velocity is 0.78 × 10⁵ m/s.", "With one mean free path for all electrons, the resistivity times that path is 243 × 10⁻¹⁶ Ω m² in the ab plane and 441 along c, with a harmonic mean of 286.", "The mean plasma frequency is 0.38 eV for the majority spin and 0.00 eV for the minority spin, which add in squares. In this sum the two have 0.20 and 0.00 states per eV and atom. With one relaxation time, the current's spin polarisation is 100%, in favour of the majority spin.", "Each run chooses its own uniform k-mesh, which here has 17,576 points, so part of any difference from another run may be the mesh's.", "These figures depend on the U, and this method can leave a real Mott insulator metallic.", "VASP can't search for the lowest filling of the d orbitals, so it was started from the one that our DFT code found, and kept that."], "run_times": {"this_calculation": ["Our DFT code, r²SCAN+U+rVV10 single point, 4 runs (12 atoms, spin-polarised): from 8 s (3×3×3 k-mesh, light settings) to 28 s (50 k-points) on 4 vCPUs (Intel Xeon), summing to 60 s.", "Our DFT code, r²SCAN+U+rVV10 single point (12 atoms, 7×7×7 k-mesh, spin-polarised): 8 s on 16 vCPUs (AMD EPYC).", "Our DFT code, r²SCAN+U+rVV10 search for the lowest filling of the orbitals, 2 runs (12 atoms, 2×2×2 k-mesh, spin-polarised, light settings): 20 to 66 s each on 4 vCPUs (Intel Xeon).", "BoltzTraP2, band interpolation and Boltzmann transport, 5 runs (12 atoms, 3 bands): from 2 s (44 irreducible k-points) to 14 s (1,652 irreducible k-points) on 4 vCPUs, summing to 26 s."]}}], "notes_on_the_results": {"notes": ["The plasma frequency is 0.42 eV in the ab plane and 0.27 along c, with a root mean square of 0.38.", "The resistivity times λ is 259 × 10⁻¹⁶ Ω m² in the ab plane and 442 along c, with a harmonic mean of 300.", "The mean plasma frequency is 0.38 eV for the majority spin and 0.00 eV for the minority spin, which add in squares. In these sums the two spins have 0.19 and 0.00 states per eV and atom. With one relaxation time, the current's spin polarisation is 100%, in favour of the majority spin.", "The remaining notes are on the crystal's structure and ground state.", "The crystal's relaxation began in space group C2/m with 12 atoms in the primitive cell, and ended within 0.03 Å of the higher symmetry of space group R-3m.", "The magnetic order is undecided, since the lowest states are too close to rank with confidence.", "The ground state's Fermi level lies about 0.2 eV below a gap of about 2.4 eV, with 1 hole between them for every 12 atoms.", "The crystal comes out as a metal with its U, which suits insulators: a U favours moments, and an order of charges or orbitals that would open a gap can be missed."]}, "run_times": {"this_property": ["Our DFT code, r²SCAN+U+rVV10 single point with band energies, 5 runs (12 atoms, 8×8×8 k-mesh, spin-polarised): from 15 s (bands at 111 k-points) to 58 s (bands at 320 k-points) on 16 vCPUs, summing to 2.2 min.", "BoltzTraP2, band interpolation and Boltzmann transport, 3 runs (12 atoms, 3 bands): from 2 s (44 irreducible k-points) to 3 s (231 irreducible k-points) on 4 vCPUs (Intel Xeon), summing to 8 s.", "Together these used 35 vCPU-minutes."]}}